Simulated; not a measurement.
{"formula": "Ca3AsN", "space_group": "Pnma", "property": "dielectric response", "method": {"name": "r²SCAN perturbation theory, at 0 K", "program": "dft", "known_error": "In our tests against measurements, in r²SCAN, electronic permittivities of main-group and closed-shell compounds were typically 4% too high (65 crystals), and static ones from 20 to 40 were 16% off (20, mostly measured at room temperature)."}, "notes": ["In our tests on crystals that have gaps under 1.5 eV and no Pb or Bi, the electronic permittivity was up to 40% off.", "The indices and the reflectance, at normal incidence, hold well below the gap and above the vibrations, and the polarisability is by Clausius and Mossotti's relation. A single permittivity is a mean over directions, and the single index and the reflectance follow from the mean electronic permittivity. The principal indices are listed lowest first, and the birefringence is their spread.", "Tensors have x along a and y in the plane of a and b, and a Born tensor is that of the atom at its site's listed position, with a row for each direction of the field. An element's sites are numbered in the structure's order.", "The listed frequencies are harmonic, at Γ and transverse, with each degenerate set given once. Stability away from Γ wasn't calculated.", "The remaining notes are on the crystal's structure and ground state.", "The gap in r²SCAN is typically 20 to 30% too narrow, by our tests."], "caution": "Some of these results are doubtful; see the notes after them.", "structure": {"cell": {"a": 6.699, "b": 9.502, "c": 6.701}, "sites": [["Ca", "4c", 0.0062, 0.25, 0.0396], ["Ca", "8d", 0.2186, 0.0204, 0.7186], ["As", "4c", 0.4834, 0.25, -0.0019], ["N", "4a", 0, 0, 0]], "relaxed_in": "r²SCAN", "starting_structure": "a measured one from the Crystallography Open Database"}, "values": {"static_permittivity": 24.6, "electronic_permittivity": 7.37, "ionic_permittivity": 17.3, "refractive_index": 2.72, "principal_refractive_indices": [2.709, 2.716, 2.721], "birefringence": 0.012, "reflectance_below_the_gap": 0.213, "electronic_polarisability_Å3_per_formula_unit": 17.3, "static_permittivity_tensor": [[26.5, 0, 0], [0, 23.2, 0], [0, 0, 24.2]], "electronic_permittivity_tensor": [[7.38, 0, 0], [0, 7.4, 0], [0, 0, 7.34]], "born_charges_e": [{"site": "Ca1", "mean": 2.35, "tensor": [[2.36, 0, -0.07], [0, 2.38, 0], [0.02, 0, 2.33]]}, {"site": "Ca2", "mean": 2.34, "tensor": [[2.32, 0.02, 0], [-0.02, 2.37, 0.09], [0.01, 0.08, 2.33]]}, {"site": "As", "mean": -3.08, "tensor": [[-3.05, 0, 0.05], [0, -3.12, 0], [0.05, 0, -3.06]]}, {"site": "N", "mean": -3.96, "tensor": [[-3.95, -0.07, 0.26], [-0.11, -3.99, -0.15], [-0.28, 0.18, -3.93]]}], "infrared_active_frequencies_cm-1": [89, 92, 97, 116, 128, 130, 136, 143, 143, 158, 170, 201, 246, 259, 263, 264, 349, 350, 352, 362, 437, 439, 453, 458, 501], "permittivity_that_each_adds": [1.94, 2.81, 0.97, 1.54, 1.47, 2.6, 0.01, 0.21, 0.46, 0.11, 0.04, 0.01, 0.0, 0.12, 0.15, 0.14, 1.52, 1.55, 1.17, 0.37, 0.02, 0.02, 0.02, 0.01, 0.0], "other_optical_frequencies_cm-1": [41, 47, 60, 64, 82, 93, 102, 107, 123, 128, 131, 133, 145, 153, 157, 159, 166, 209, 210, 210, 212, 217, 217, 217, 251, 261, 286, 338, 359, 363, 365, 451], "highest_polar_longitudinal_frequency_cm-1": 502}, "ground_state": {"method": "r²SCAN", "program": "dft", "energy_above_hull_meV_per_atom": 0, "magnetic_order": "none"}, "notes_on_the_results": {"notes": ["The k-mesh may be coarse for the vibrations. It wasn't refined further, since a small error in their forces would change the static permittivity by under 4%.", "The least direct gap is only 1.26 eV in r²SCAN, whose gaps are usually too narrow, so the electronic permittivity and the figures that follow from it may be too large. In our tests r²SCAN's ε∞ was 7% above measurement in GaAs, but 29% in Cu₂O, whose band edge has d states.", "Of the 17.3 that the ions add to the mean permittivity, 2.81 comes from the vibration at 92 cm⁻¹ (kinetic energy 74% As and 25% Ca), 2.60 from that at 130 cm⁻¹ (53% As and 45% Ca) and 1.94 from that at 89 cm⁻¹ (76% As and 22% Ca). The polar vibrations' mean frequency, weighted by what each adds and taken over inverse squares, is 124 cm⁻¹.", "The lowest optical vibration's kinetic energy is 93% Ca, and the highest one's 93% N.", "The structure's symmetry forbids piezoelectricity."]}, "run_times": {"this_property": ["r²SCAN DFPT Γ-point phonons, permittivity and Born charges with their ground state (20 atoms, 72 k-points, further k-points of its own for the field's response): 3.4 min on 16 vCPUs (AMD EPYC)."]}}